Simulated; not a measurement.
{"fragment": "SiH3Br", "formula": "SiH3Br", "face": "Mo(111)", "about": "Part of a network of reactions for the thermal atomic layer deposition of Mo on itself. The slab was cut from the crystal at rev-vdW-DF2's lattice (a = 3.149 Å), and is 9.7 Å thick, with its lowest 50% of atoms held. In rev-vdW-DF2 its surface energy is 8% above that of the lowest face that was tried, (110). In rev-vdW-DF2's tests of this slab with Cl, CO and an adatom, a finer k-mesh than the energies' moved an energy of adsorption by up to 0.03 eV (1.5%), a wider cell (where the site was the same) by 0.010 eV (0.6%), and more held layers by 0.06 eV (3.7%), where the percentages are of those energies' mean size.", "method": "Plane-wave PAW DFT. rev-vdW-DF2 made the structures and vibrations, from starts that learned potentials proposed, and r²SCAN+rVV10, optB88-vdW and RPBE are single points on those structures. optB88-vdW is close kin to rev-vdW-DF2, so their agreement shows little, and RPBE has no dispersion, so it binds large fragments too weakly. A star marks what is adsorbed. Each fragment is alone in its cell on a clean face, where a film that grows is crowded and rough. Energies are electronic, with no zero-point energy unless they say so. The slab is Mo84, with its lowest 42 atoms held, in a cell of 1.20 nm² by 27.5 Å, with a dipole correction. Its k-mesh is 2×2 shifted for structures and 3×3 shifted for energies, which are extrapolated from a Gaussian smearing of 0.2 eV. Each energy had a search for lower electronic states. rev-vdW-DF2's also tested for a magnet, and the other methods have spin only where it found one. Free molecules and solids were relaxed in rev-vdW-DF2 too, in cells and meshes of their own, and each method has one cutoff for them and the slab. Atoms count as bonded within 1.22 times the sum of their covalent radii plus 0.1 Å, and hollows of different stacking aren't told apart. Wavenumbers are with the slab held still, so by the reduced mass the stretch of a bond to one of its atoms is too low, by up to about half where that atom is much the lighter.", "search": "The learned potential PET-MAD relaxed 40 starts, which were made by bringing the free molecule down onto the face, and as that could put its centre on the slab, 24 more that were docked. It then tried 16 changes to the lowest. Another learned potential relaxed 96 more starts. DFT relaxed 3 of the proposed structures.", "known_errors": ["Against 9 binding energies of H, O and small molecules on Ru, Rh and Ir, derived from measurements, the mean absolute error was 0.33 eV (29% of the mean size) in rev-vdW-DF2, 0.49 (43%) in r²SCAN+rVV10, 0.33 (29%) in optB88-vdW and 0.29 (25%) in RPBE. In rev-vdW-DF2, all of them were too strong. RPBE's error is mostly that of NH₃ and two alkanes, which it binds too weakly or not at all. In rev-vdW-DF2, 7 differences between them of over 0.2 eV (0.61 on average) were 25% off, and 100% had the right sign. So rev-vdW-DF2 missed our pass mark (0.2 eV and 25%, with differences under 50% off and 85% right in sign). Trends between faces are barely tested. No measured case had a halogen, a precursor or a large ligand, or was on Mo or a compound.", "A random 75 early fragments were searched again, about three times as hard and from another seed. In rev-vdW-DF2 that found a state over 0.1 eV lower (3% of a mean formation energy) in 6 of them, by at most 0.8 eV. The larger ones among them had had about 50 to 65 starts on PET-MAD, where later ones have 112."], "first_starts_that_became_something_else_on_PET-MAD": {"SiH* + Br* + 2 H*": 20, "SiH2* + Br* + H*": 9, "SiH2Br* + H*": 6, "SiH3* + Br*": 1}, "adsorption_energy_eV": {"reaction": "SiH3Br(g) → SiH3Br*", "rev-vdW-DF2": -2.08, "r²SCAN+rVV10": -2.33, "optB88-vdW": -2.01, "RPBE": -1.27, "range": "1.06 eV, 55% of their mean size (0.32 eV without RPBE)", "signs": "agree"}, "formation_energy_eV": {"reaction": "SiH4(g) + HBr(g) → SiH3Br* + H2(g)", "rev-vdW-DF2": -2.81, "r²SCAN+rVV10": -3.1, "optB88-vdW": -2.77, "RPBE": -1.95, "range": "1.15 eV, 43% of their mean size (0.33 eV without RPBE)", "signs": "agree"}, "desorption": {"about": "Whole, by detailed balance with an ideal gas, assuming that every collision sticks with no barrier, on 15 sites a nm². It may react sooner. The adsorbate's atoms vibrate harmonically on a rigid slab, with imaginary modes and those under 50 cm⁻¹ raised to that, which understates the entropy of what is loosely bound.", "°C": [200, 300, 400], "rev-vdW-DF2_zero_point_change_on_adsorbing_eV": -0.07, "free_energy_of_adsorption_at_10_Pa_eV": {"rev-vdW-DF2": [-0.94, -0.7, -0.47], "r²SCAN+rVV10": [-1.2, -0.96, -0.72], "optB88-vdW": [-0.88, -0.63, -0.4], "RPBE": [-0.14, 0.11, 0.34]}, "log10_rate_constant_per_s": {"rev-vdW-DF2": [-6.2, -2.3, 0.3], "r²SCAN+rVV10": [-8.9, -4.6, -1.6], "optB88-vdW": [-5.4, -1.7, 0.8], "RPBE": [2.4, 4.8, 6.4], "range": [11.3, 9.4, 8.0], "range_without_RPBE": [3.5, 2.9, 2.4]}}, "in_rev-vdW-DF2": {"bonded": "Si to 3 Mo; H to 1 Mo (×2); Br to 1 Mo", "bonds_to_the_slab_Å": {"Si1–Mo(s)": [2.52, 2.79, 2.79], "H2–Mo(s)": [1.85], "H4–Mo(s)": [1.85], "Br5–Mo(s)": [2.68]}, "own_bonds_Å": {"Si1–H2": 1.78, "Si1–H3": 1.5, "Si1–H4": 1.78, "Si1–Br5": 2.49}, "bader_charge_e": -0.8, "bader_charges_e": {"Si1": 1.4, "H2": -0.51, "H3": -0.62, "H4": -0.51, "Br5": -0.56}, "work_function_eV": {"clean": 4.27, "with_it": 4.55}, "d_band_centre_of_the_bonded_atoms_when_clean_eV": -0.12, "largest_move_of_a_slab_atom_Å": 0.11, "wavenumbers_cm-1": "44 48 101 124 196 274 308 478 591 706 915 968 1445 1465 2111", "poses_and_their_eV_above_it_on_the_structures_mesh": [["Si to 3 Mo; H to 1 Mo (×2); Br to 1 Mo", 0.0], ["Si to 4 Mo; H to 1 Mo (×3)", 0.54]], "structure_Å": "Si1 0.00 0.00 1.63; H2 -0.35 -1.74 1.80; H3 0.82 -0.15 2.87; H4 0.30 1.75 1.78; Br5 -2.26 0.42 2.57; Mo(s) -0.75 0.14 -0.77; Mo(s) 0.07 -2.33 0.10; Mo(s) 0.93 2.14 0.09; Mo(s) -3.27 0.62 0.10"}, "run_times": ["a search for a fragment's poses with the learned potential PET-MAD (89 atoms): 577 s on 16 vCPUs (Intel Xeon).", "relaxations with a learned potential, and not DFT (89 atoms): 18 s on one shared H100.", "rev-vdW-DF2 relaxation of a slab, 4 runs (84 to 89 atoms): 71 to 305 s each on 16 vCPUs (AMD EPYC, Intel Xeon).", "rev-vdW-DF2 single point on a slab, with a search for lower electronic states, 3 runs (84 to 89 atoms): 73 to 1,701 s each on 16 vCPUs (AMD EPYC, Intel Xeon).", "r²SCAN+rVV10 single point on a slab, with a search for lower electronic states, 2 runs (84 to 89 atoms): 220 to 269 s each on 16 vCPUs (AMD EPYC).", "optB88-vdW single point on a slab, with a search for lower electronic states, 2 runs (84 to 89 atoms): 70 to 120 s each on 16 vCPUs (AMD EPYC).", "RPBE single point on a slab, with a search for lower electronic states, 2 runs (84 to 89 atoms): 80 to 91 s each on 16 vCPUs (AMD EPYC).", "rev-vdW-DF2 force constants of an adsorbate by finite differences in the DFT code (89 atoms): 660 s on 16 vCPUs (Intel Xeon)."]}